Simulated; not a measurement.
{"formula": "Pd(O2)F2", "space_group": "P-1", "property": "large polarons", "method": {"name": "r²SCAN+rVV10, by Fröhlich's model and Feynman's solution of it, from the band masses, the Born charges and the vibrations at Γ, with the response to a field in r²SCAN", "program": "dft", "known_error": "In our tests on six simple semiconductors and halides, the electrons' coupling lay within 20% of the value that follows from measurements in five (listed by Devreese, arXiv:cond-mat/0004497) and was half of it in CuCl (whose measured phonon we took from memory), and holes, edges of d or f bands and compounds of Pb, Bi or Po weren't tested."}, "notes": ["Masses are in electron masses, at the polar phonons' energy from each band edge, and α is the Fröhlich coupling. The model leaves out short-range forces, which can trap a carrier whatever its α.", "Here k is in the reciprocal vectors of the cell that is given.", "The remaining notes are on the crystal's structure and ground state.", "In our tests on compounds of Rh, Ir, Pd, Pt or Au with oxygen or a halogen, the gap in r²SCAN+rVV10 was typically 30 to 50% narrower than HSE06's, which may itself be too wide."], "caution": "Some of these results are doubtful; see the notes after them.", "structure": {"cell": {"a": 4.662, "b": 5.379, "c": 5.635, "alpha": 69.4, "beta": 87.44, "gamma": 68.46}, "sites": [["Pd", "2i", 0.0191, 0.1865, 0.1576], ["O", "2i", 0.1835, 0.6844, 0.5704], ["O", "2i", 0.3113, 0.8507, 0.4297], ["F", "2i", 0.2237, 0.0444, 0.8658], ["F", "2i", 0.2573, 0.4346, 0.1363]], "relaxed_in": "r²SCAN+rVV10", "starting_structure": "a calculated one from the Alexandria database"}, "values": {"electron_frohlich_coupling": 1.55, "electron_polaron_binding_meV": 92, "electron_polaron_mass_m_e": 3.5, "hole_frohlich_coupling": 2.17, "hole_polaron_binding_meV": 131, "hole_polaron_mass_m_e": 8.4, "mean_longitudinal_polar_phonon_meV": 59}, "ground_state": {"method": "r²SCAN+rVV10", "program": "dft", "energy_above_hull_meV_per_atom": 38, "magnetic_order": "none"}, "notes_on_the_results": {"notes": ["ε∞ is 5.45 and ε₀ is 8.61, and 1/ε∞ − 1/ε₀, as a mean over directions, is 0.0650. The longitudinal polar modes that screen most lie between 49 and 66 meV.", "Electrons, at a point near k = (0.38, 0.26, 0.13): the conductivity mass is 2.6, and α uses ⟨√m⟩² = 2.4. Summed over the polar modes, α is 1.55, and with a mean phonon of 59 meV the length √(ħ/2mω) is 5.2 Å. The polaron is bound by 92.5 meV, and its mass is 3.5. So heavy a carrier, with so short a length, may really be a small polaron, which this model doesn't describe.", "Holes, at a point near k = (−0.37, 0.17, 0.19): the conductivity mass is 5.2, and α uses ⟨√m⟩² = 4.6. Summed over the polar modes, α is 2.17, and with a mean phonon of 59 meV the length √(ħ/2mω) is 3.8 Å. The polaron is bound by 131 meV, and its mass is 8.4. With the band's anisotropy, the coupling adds to the polaron's mass, to first order, as α = 2.47 would in a round band. By direction and band, the masses run from about 2.5 to 13 or more, so one mass stands for them only roughly. So heavy a carrier, with so short a length, may really be a small polaron, which this model doesn't describe.", "Each band within 0.12 eV of an edge is calculated out to 0.4 Å⁻¹ from it, and interpolated smoothly between the calculated directions. The conductivity mass is from the carriers' mean squared speed in those bands, by Boltzmann's weights. Their kT is set to two fifths of the phonons' energy, so that a parabolic band's current would be carried at that energy.", "For the coupling and the range of masses, a band is taken as a parabola in each direction, which understates α and the polaron's mass where it flattens further out. Where it doesn't reach the phonons' energy, the parabola is fitted where it comes nearest to that, and is rough. In the coupling, a split-off band counts by its Boltzmann factor at 300 K, or is left out if it's over 0.04 eV away and flat in some direction. A polaron's mass is the conductivity mass times the factor that Feynman's whole solution gives for the ellipsoid that best fits its band.", "With so narrow a calculated gap, ε∞ and a light band's mass can be far off, and the polarons' values with them."]}, "run_times": {"this_property": ["r²SCAN+rVV10 finite-difference Γ-point phonons with their ground state (10 atoms, 210 k-points): 1.8 min on 16 vCPUs (AMD EPYC).", "r²SCAN DFPT permittivity and Born charges with their ground state (10 atoms, 210 k-points, further k-points of its own for the field's response): 27 s on 16 vCPUs (AMD EPYC).", "r²SCAN+rVV10 single point with band energies, 2 runs (10 atoms, 80 k-points, bands at 393 k-points): 10 to 12 s each on 16 vCPUs (AMD EPYC).", "r²SCAN+rVV10 single point with band energies, 3 runs (10 atoms, 80 k-points): from 9 s to 9 s (both of those: bands at 1 k-point) on 4 vCPUs (AMD EPYC), summing to 27 s.", "Together these used 44 vCPU-minutes."]}}